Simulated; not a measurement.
{"film": "amorphous In–Ga oxide (In:Ga = 2:1)", "defect": "two H in an oxygen vacancy", "method": "Plane-wave PAW DFT in VASP 6.6.1, with the potentials In_d, Ga_d_GW, Zn, O and H, at 450 eV, in a periodic amorphous cell of about 72 metal atoms, made self-consistent at the one k-point (¼, ¼, ¼). Each run begins with a rough one in PBEsol, which in a charged cell gives a BRMIX warning, as it starts from neutral atoms. Every run is a single point at a structure that r²SCAN relaxed in our DFT code, in a cell that a learned potential had quenched. A defect's structure is a minimum from a search about one site. It needn't be the lowest there, nor its charge the stable one. The cell has one defect for about 100 O, and a uniform background cancels any charge. Its O are matched to the perfect film's by the least movement, which also names any vacant site, and a distance from the defect is from the nearest of that site and its H. r²SCAN and LAK are meta-GGAs, and HSE06 is a screened hybrid. A shift is a core electron's binding energy, as XPS sees it, less its element's mean in the perfect cell. An initial-state shift has no hole, and is that of the depth of r²SCAN's 1s level, for the metals too. A shift with the hole comes from the cost in total energy of taking an electron from one atom's O 1s, In 3d, Ga 2p or Zn 2p shell and out of the cell, while the valence electrons relax, without spin, and the atoms and the other core electrons are held. That cost less the 1s level's depth is set against its mean over eight O, or two atoms of that metal, drawn at random from the perfect cell, and the difference is added to the initial-state shift. A defect's cell is aligned with the perfect one on the levels of the half of the atoms that lie furthest from the defect. The atoms described are any hydroxyl's O, the nearest metal to any H on metal and, where electrons are trapped, the nearby metal or pair of metals whose spheres gain most s electrons in r²SCAN. Beside an H, those must also match the metals that hold the electrons in our DFT code. If that leaves no O or no metal, the most changed one is added, which is that within 4 Å whose 1s level the defect moves most, up or down. In, Ga and Zn count as bonded to O within 2.65, 2.35 and 2.5 Å, and to H within 2.45, 2.2 and 2.25, and H to O within 1.3.", "film's_making": "The film is modelled by 8 cubic, periodic and stoichiometric cells of 180 atoms, with no surface and no hydrogen of their own. A learned potential cooled each from a melt, at 10 K/ps from 1,900 to 700 K, at no pressure. r²SCAN relaxed the cells to zero pressure, though a cube keeps a shear stress of about 1 GPa, and aged them: it put a vacancy (neutral, and +2) or a proton at each O, or a hydride beside each metal atom, relaxed, undid that and relaxed again, and kept any form that was over 0.04 eV lower with no O–O or metal–metal bond. A wider search can still find lower ones. A sputtered or ALD film isn't made so, and its structure may differ.", "known_errors": "An initial-state shift can have the wrong sign beside a defect: in our first 450 or so defects, r²SCAN's hole added 0.4 to 1.0 eV at a hydroxyl, and took 0.3 to 1.0 eV from a metal with trapped electrons, 0.2 ± 0.1 from a hydride's metal and 0.1 ± 0.2 from an O beside a vacancy. Beside a charged defect that was alone, with no free carriers, the shifts would be roughly 0.2 eV higher for each positive charge and lower for each negative one, which can be 100% of them, and that isn't added. The few drawn atoms leave the zero of the shifts with a hole unsure by about 0.04 eV, or 8% of a shift of 0.5 eV. In five defects' cells, a cutoff of 600 eV or four k-points moved r²SCAN's shifts by at most 0.01 eV, or 2% of their mean size. Between gases, such shifts were within about 5% of those of PySCF with all electrons, though each metal had only two or three gases. No larger cell was tried, and no second code has repeated a film.", "lab_check": "Against hydroxyls' measured O 1s shifts in eight crystalline hydroxides and oxyhydroxides, r²SCAN's were 14% (0.16 eV) off on average, mostly too small, which passes our bar of 25%. LAK's and HSE06's were 12% off. In amorphous InGaZnO₄, ZnGa₂O₄ and ZnAl₂O₄, seven separations of O 1s from a metal's line, less the same in that metal's own oxide, were 92% (0.23 eV) off in r²SCAN, which misses that bar, though the sources themselves scatter by 0.1 to 0.3 eV. The shifts of metal–metal bonds in GaSe and InSe had the right sign and were 33% too small, but are too few for a test. No shift at a vacancy or a hydride was checked.", "series": "XPS shifts: pairs of H in oxygen vacancies in amorphous In–Ga oxide (In:Ga = 2:1)", "cell": {"name": "cell 3, site 81", "atoms_with_no_defect": "In48 Ga24 O108", "side_Å": 13.19, "film's_density_g/cm³": 6.44}, "charge": "+2", "hydrogen_is": "one H on metal and a hydroxyl", "metals_about_the_vacant_site_in_the_perfect_film": "In2Ga2", "atoms_within_4_Å_of_the_defect_or_described_below,_by_their_numbers_in_this_cell,_xyz_in_Å": "the vacant site: 0.34 0.19 -0.21; H 179: 0.00 0.00 0.00; H 180: 0.96 2.02 -1.61; O 88: 0.91 2.12 -2.61; O 170: 1.52 1.98 -0.14; Ga 58: -1.58 0.24 -0.17; Ga 54: 1.17 0.59 1.29; O 151: 0.27 -0.79 2.36; Ga 64: -0.48 1.17 -3.55; In 0: 1.15 4.15 -3.04; In 7: 3.32 1.21 -0.84; O 86: -1.70 0.51 -1.99; In 19: 1.05 -1.97 -1.68; O 131: 1.59 -2.20 0.27; O 178: -2.12 1.44 1.15; O 95: -2.63 -1.22 0.15; O 119: 2.68 -0.57 -1.76; O 133: 0.41 4.97 -1.12; O 87: 2.99 0.17 1.29; In 43: 1.18 3.96 0.83; O 102: 0.80 2.10 2.27; O 108: 4.08 2.52 -2.26; Ga 67: 0.71 -2.59 1.83; O 72: 0.47 -0.67 -3.40; O 175: -1.53 2.74 -3.85; Ga 69: -1.04 2.59 2.28; O 129: -0.85 3.91 0.99; O 137: -0.73 -2.87 -2.33; In 3: 3.66 -1.62 0.23; O 89: 0.33 1.47 -5.34; In 41: 2.64 -0.61 -3.92; Ga 57: -1.08 -0.47 3.75", "about_this_form": ["The film doesn't go back once this defect is undone, so its changes include a lasting rearrangement."], "atoms": [{"line": "O 1s of atom 88", "is": "a hydroxyl's O", "neighbours_(and_how_many_O_each_metal_has)": "Ga at 1.93 Å (6 O), In at 2.08 Å (5 O); H at 1.011 Å", "from_the_defect_Å": 1.01, "in_the_perfect_film": "Ga at 1.85 Å (6 O), In at 2.05 Å (5 O), In at 2.08 Å (6 O)", "moved_from_there_Å": 0.22, "initial-state_shift_in_r²SCAN_eV": 0.59, "of_which_the_change_from_the_perfect_film_eV": 0.85, "shift_with_the_hole_eV": {"r²SCAN": 1.31, "LAK": 1.42, "HSE06": 1.32}}, {"line": "Ga 2p of atom 58", "is": "the nearest metal to an H on metal", "neighbours": "O at 1.83, 1.84 and 1.86 Å; H at 1.61 Å; nearest metal Ga at 3.06 Å", "from_the_defect_Å": 1.61, "in_the_perfect_film": "O at 1.84, 1.86, 1.87 and 1.87 Å; nearest metal Ga at 3.11 Å", "moved_from_there_Å": 0.12, "initial-state_shift_in_r²SCAN_eV": 0.7, "of_which_the_change_from_the_perfect_film_eV": 0.2, "shift_with_the_hole_eV": {"r²SCAN": 0.59, "LAK": 0.56, "HSE06": 0.64}}], "other_atoms_within_4_Å": {"columns": "the atom (and its neighbours), its distance from the defect in Å, its initial-state shift in r²SCAN, and the change in that from the perfect film, in eV", "rows": ["O 170 (In2Ga, was In3Ga) 1.57 -0.07 -0.23", "Ga 54 (4 O and 1 H, was 4 O) 1.76 0.74 0.45", "O 151 (Ga3) 2.50 0.47 -0.11", "Ga 64 (6 O) 2.57 -0.06 0.24", "In 0 (5 O, was 6 O) 2.57 0.27 0.23", "In 7 (6 O, was 5 O) 2.61 0.13 -0.39", "O 86 (Ga3) 2.66 0.58 0.16", "In 19 (5 O, was 6 O) 2.71 0.26 0.01", "O 131 (In2Ga) 2.72 0.24 0.23", "O 178 (Ga3) 2.81 0.89 -0.01", "O 95 (In2Ga) 2.91 0.32 0.04", "O 119 (In4) 2.92 0.05 -0.29", "O 133 (In3Ga) 3.03 -0.03 0.25", "O 87 (In3Ga, was In2Ga) 3.05 0.68 0.25", "In 43 (6 O) 3.12 0.27 0.05", "O 102 (In2Ga2, was InGa2) 3.17 0.41 0.07", "O 108 (InGa2) 3.23 0.31 0.44", "Ga 67 (4 O) 3.25 -0.08 0.01", "O 72 (In2Ga2, was In3Ga2) 3.27 0.32 0.20", "O 175 (InGa2) 3.43 -0.46 0.12", "Ga 69 (5 O) 3.60 -0.12 -0.04", "O 129 (In2Ga) 3.68 -0.66 0.05", "O 137 (In2Ga) 3.77 0.60 0.22", "In 3 (6 O) 3.82 0.12 0.34", "O 89 (In2Ga) 3.82 -0.48 0.06", "In 41 (5 O, was 6 O) 3.89 0.27 0.07", "Ga 57 (4 O, was 5 O) 3.93 -0.25 -0.07"]}, "initial-state_shifts_in_r²SCAN_of_the_cell's_106_O_other_than_a_hydroxyl's": {"mean_change_from_the_perfect_film_of_the_16_within_4_Å_eV": 0.09, "greatest_eV": {"here": 0.99, "at_the_same_sites_in_the_perfect_film": 1.18}, "number_over_+0.8_eV": {"here": 6, "at_the_same_sites_in_the_perfect_film": 3}}, "rough_addition_to_the_shifts_beside_the_defect_if_it_were_alone,_with_no_background_or_free_carriers,_as_a_point_charge_in_the_film's_calculated_static_permittivity_eV": 0.34, "mean_seconds_for_one_hole_on_16_vCPUs,_with_the_last_two_starting_from_r²SCAN's_orbitals": {"the start in PBEsol": 304, "r²SCAN": 420, "LAK": 625, "HSE06": 2838}, "run_times": ["r²SCAN ground state, with core levels and field gradients, in VASP, 2 runs (180 to 181 atoms): 513 to 1,109 s each on 16 vCPUs (AMD EPYC, Intel Xeon).", "single points with a core hole in r²SCAN, then LAK, then HSE06, in VASP, 2 runs (181 atoms): 3,271 to 5,105 s each on 16 vCPUs (AMD EPYC).", "LAK ground state, with core levels and field gradients, in VASP (181 atoms): 540 s on 16 vCPUs (AMD EPYC).", "HSE06 ground state, with core levels and field gradients, in VASP (181 atoms): 2,840 s on 16 vCPUs (Intel Xeon)."]}